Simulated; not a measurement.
{"what": "The least recoil energy that knocks SCl off a surface, as in sputtering and in the ion step of plasma atomic layer etching", "surface": "a monolayer of MoS₂, then modified (added Cl: 16 in the cell, or 11.5 per nm²)", "kick": "It's given to the group SCl, led by its S, along the outward normal. All its atoms get the same velocity, whereas a real collision usually hits one. Of a recoil of the S alone, only 47% would be the motion of the group as a whole, so its threshold could be quite different.", "series": "Other records change the material, its ending, the modifier, its coverage, the kicked atoms or the angle.", "method": "Born–Oppenheimer molecular dynamics in plane-wave PAW DFT, with r²SCAN in VASP, a cutoff of 400 eV and no dipole correction. It has Γ alone, Gaussian smearing of 0.08 eV, whose free energy it follows, and the PAW files Cl, Mo and S.", "search": "The kicked atoms are given one common velocity, and the rest start still, at 0 K. Velocity Verlet moves them on VASP's forces, with no thermostat and a time step that keeps each move under about 0.1 Å. As bonds stretch, the electrons are solved again from spin-polarised starts, and a lower state is taken. A trial near the threshold then goes back to about where that state became the lower. The energy that it still gains is added to the outward motion of the kicked atoms and their ligands. A trial ends once the leading atom has turned back, or has come clear, with whatever it carries, by 2.5 Å more than the covalent radii's sum and at least 4 Å, or by 0.8 Å less once it's over the whole slab and pulled by under 0.2 eV/Å. One that does neither in 1.6 ps or 700 steps, or that nears the slab's next image, counts as not leaving. One that is clear counts as leaving if it has energy to spare. That is its kinetic energy along the normal, less the binding that remains and the numerical drift of the total energy, of which a hot molecule, or one with atoms that weren't kicked, is charged only its rise's share. The binding comes from the slab and the fragment calculated apart, each neutral and as it stands. Kicks are tried until one that takes it off and one that doesn't lie within 6%. That assumes that a stronger kick never does less, which can fail where the atom runs into others or can take them with it. Where that seemed likely, a weaker kick was tried too.", "limits": "This is one site and one direction, and counts only the first flight. What leaves is taken to be neutral, and the electrons stay in their lowest state that was found. Their total spin is free to change, which a real flight may be too quick for, and would then cost more. There are no vibrations, which would spread the threshold, and no spin–orbit coupling, which would lower it for a heavy open-shell atom. It isn't the ion energy at which sputtering begins, since an ion passes on only part of its energy, and that has to be turned outwards.", "check_against_measurements": "Three thresholds in r²SCAN were checked against electron-beam damage. A threshold's largest part is the energy to free an atom, which was checked by 24 elements' cohesive energies, without zero-point or spin–orbit terms. In r²SCAN those are a mean of 0.36 eV (6%) off, and the differences between elements 0.51 eV (25%), of which 94% have the right sign. The three thresholds meet the marks that were set beforehand, and those differences miss theirs, of 20%. Neither check has a surface of this sort, so it's unchecked.", "slab": "Mo₁₆Cl₁₆S₃₂, over 140 Å². The sheet has the bulk crystal's lattice, and hangs free. The modified layer is the lowest, in r²SCAN+rVV10 in our DFT code, of those that learned potentials proposed after 30,579 trial structures. A plasma leaves a layer that is less ordered, and often thicker. Its lattice is r²SCAN+rVV10's, from our DFT code. Its free atoms were relaxed in r²SCAN in VASP, to a largest force of 0.04 eV/Å.", "threshold_in_r²SCAN": {"eV": 0.81, "between_eV": [0.7882, 0.8316], "found": "as the middle of those two kicks, to within 2.7%", "the_S_leaves_just_above_it_as": "SCl", "ratio_to_the_frozen_removal_energy": 1.56}, "the_kicked_atoms": {"about": "In r²SCAN, before the kick. Bonds are judged by distance, up to 1.25 times the covalent radii's sum, but none is counted between a compound's cations, and only one for an H on a non-metal. Bader's charges scatter by about 0.1 e between like atoms.", "kicked_mass_Da": 67.5, "depth_of_the_S_under_the_highest_atom_Å": 4.19, "bonds_to_the_rest_Å": {"S–S": [2.08]}, "bonds_within_the_group_Å": {"S–Cl": [2.0]}, "Bader_charges_e": {"the_kicked_S": 0.33, "the_whole_group": 0.19, "mean_of_the_atoms_that_hold_it": {"S": -0.42}}, "the_slab's_gap_on_these_k_points_eV": 0.17, "the_slab's_moment_μB": 2.0}, "frozen_removal_energy": {"about": "The energy to take the kicked atoms far away with every atom frozen, theirs and the slab's, as single points on the r²SCAN structure. The slab and the free atoms are each neutral, and each the lowest that a few starting spins led to. The other methods start from r²SCAN's electronic states, and only rVV10 has long-range dispersion. Nothing relaxes, so it's more than a desorption energy.", "eV": {"r²SCAN": 0.52, "r²SCAN+rVV10": 0.86, "PBEsol": 0.73, "RPBE": -0.09, "HSE06": 0.46}, "the_methods": "disagree on its sign", "spread_eV": 0.95, "spread_%_of_r²SCAN's": 182.7, "moments_in_r²SCAN_μB": {"free SCl": 1, "the slab that is left": 1.19}}, "trials_in_r²SCAN": [{"kick_eV": 0.7882, "outcome": "the S turned back", "after_fs": 1281, "steps_calculated": 304, "highest_rise_of_the_group's_centre_Å": 7.16, "drift_of_the_total_energy_%_of_the_kick": -8.0}, {"kick_eV": 0.8316, "outcome": "SCl leaves", "after_fs": 984, "steps_calculated": 234, "highest_rise_of_the_group's_centre_Å": 7.55, "binding_that_remains_eV": 0.05, "spare_eV": 0.04, "drift_of_the_total_energy_%_of_the_kick": -4.0}, {"kick_eV": 0.9001, "outcome": "SCl leaves", "after_fs": 704, "steps_calculated": 168, "highest_rise_of_the_group's_centre_Å": 6.85, "binding_that_remains_eV": 0.05, "spare_eV": 0.16, "drift_of_the_total_energy_%_of_the_kick": -4.6}, {"kick_eV": 1.028, "outcome": "SCl leaves", "after_fs": 398, "steps_calculated": 96, "highest_rise_of_the_group's_centre_Å": 4.97, "kinetic_energy_along_the_normal_eV": 0.4, "binding_that_remains_eV": 0.09, "spare_eV": 0.35, "drift_of_the_total_energy_%_of_the_kick": -4.5}], "the_slowest_flight_that_left": {"about": "In r²SCAN, after the kick of 0.8316 eV. The rise, the kinetic energy and the pull are along the normal, for the centre of mass of the kicked atoms with any ligands that hung on them, less any that have broken away. Their moment is that within the PAW spheres, which hold only part of it.", "columns": ["fs", "rise_Å", "kinetic_energy_eV", "the_cell's_potential_energy_eV", "pull_back_eV_per_Å", "moment_μB"], "rows": [[37.24, 0.5, 0.46, 0.32, 0.37, 0.27], [83.95, 1.03, 0.45, 0.32, 0.01, 0.62], [126.41, 1.51, 0.43, 0.32, 0.09, 0.68], [173.13, 2.01, 0.38, 0.31, 0.09, 0.7], [224.09, 2.52, 0.33, 0.34, 0.09, 0.73], [279.29, 3.04, 0.29, 0.36, 0.08, 0.72], [334.5, 3.52, 0.25, 0.37, 0.04, 0.72], [393.95, 4.02, 0.23, 0.38, 0.05, 0.73], [457.65, 4.52, 0.21, 0.39, 0.73], [525.6, 5.02, 0.4, 0.07, 0.73], [597.79, 5.5, 0.14, 0.4, 0.71], [682.72, 6.01, 0.12, 0.44, 0.04, 0.72], [771.9, 6.51, 0.1, 0.45, 0.03, 0.7], [865.33, 7.0, 0.09, 0.45, 0.03, 0.7], [971.49, 7.5, 0.43, 0.05, 0.69]], "hardest_pull_eV_per_Å": 1.0, "at_a_rise_of_Å": 0.24, "as_SCl_comes_clear": {"angle_from_the_normal_deg": 59, "kinetic_energy_of_its_rotation_and_vibration_eV": 0.01, "kinetic_energy_of_the_slab_eV": 0.12, "largest_move_of_an_atom_of_the_slab_Å": 0.85}}, "tests_of_the_method": {"The frozen removal energy in r²SCAN on a shifted 2×2 mesh": {"eV": 0.53, "difference_eV": 0.01, "difference_%": 1.9}}, "structure": {"about": "In Å, with atoms counted from 0.", "cell": [[12.693, 0.0, 0.0], [-6.346, 10.992, 0.0], [0.0, 0.0, 23.1]], "symbols": ["S", "S", "S", "S", "S", "S", "S", "S", "S", "S", "S", "S", "S", "S", "S", "S", "Mo", "Mo", "Mo", "Mo", "Mo", "Mo", "Mo", "Mo", "S", "S", "S", "S", "S", "S", "S", "S", "Mo", "Mo", "Mo", "Mo", "Mo", "Mo", "Mo", "Mo", "S", "S", "S", "S", "S", "S", "S", "S", "Cl", "Cl", "Cl", "Cl", "Cl", "Cl", "Cl", "Cl", "Cl", "Cl", "Cl", "Cl", "Cl", "Cl", "Cl", "Cl"], "positions": [[1.571, 0.998, 1.98], [0.201, 3.855, 2.319], [-1.552, 6.429, 1.958], [-3.105, 9.164, 1.894], [4.832, 0.871, 1.883], [3.199, 3.672, 1.941], [1.616, 6.412, 2.038], [0.057, 9.158, 1.991], [7.97, 0.884, 1.962], [6.37, 3.688, 1.954], [4.726, 6.456, 1.914], [3.364, 9.296, 2.364], [11.081, 0.99, 1.939], [9.55, 3.697, 1.946], [7.969, 6.417, 1.904], [6.316, 9.211, 2.076], [-0.217, 1.958, 3.437], [-1.632, 4.654, 3.572], [-3.156, 7.361, 3.493], [-4.678, 10.027, 3.434], [3.343, 1.885, 3.396], [-0.037, 4.198, 9.111], [-0.021, 7.346, 3.54], [-1.569, 10.081, 3.514], [1.591, 1.019, 4.783], [-0.106, 3.721, 5.296], [-1.625, 6.473, 5.106], [-3.178, 9.18, 5.057], [4.779, 0.917, 5.054], [5.936, 3.754, 7.001], [-1.065, 3.311, 7.046], [-0.029, 9.163, 5.116], [3.133, 7.309, 3.549], [1.56, 10.095, 3.606], [0.012, 12.784, 3.489], [-1.596, 15.634, 3.462], [6.357, 7.269, 3.453], [2.441, 9.976, 9.119], [3.114, 12.876, 3.511], [1.63, 15.613, 3.494], [4.779, 6.432, 5.042], [3.129, 9.136, 5.327], [1.566, 11.951, 5.105], [-0.008, 14.675, 4.96], [7.939, 6.444, 5.042], [6.217, 9.23, 4.815], [2.491, 8.437, 7.134], [3.142, 14.694, 5.065], [-0.896, 6.289, 8.627], [0.851, 2.051, 9.568], [7.697, 3.655, 7.936], [2.078, 11.067, 11.094], [1.715, 7.936, 9.841], [1.966, 4.637, 8.026], [-2.108, 3.348, 9.812], [-6.115, 8.93, 6.812], [1.635, 1.141, 6.797], [1.533, 6.323, 5.095], [3.198, 3.66, 5.059], [4.701, 11.906, 5.074], [0.354, 10.778, 8.437], [0.562, 4.942, 11.191], [4.588, 9.456, 9.851], [3.455, 11.555, 7.836]], "held_atoms": [], "kicked_atoms": [29, 50], "direction_of_the_kick": [0, 0, 1], "moves_of_over_0.2_Å_by_the_end_of_the_trial_at_0.8316_eV": {"S 0": [0.11, 0.06, 0.16], "S 1": [0.13, 0.05, 0.27], "S 2": [0.14, 0.04, 0.19], "S 3": [0.12, 0.06, 0.18], "S 4": [0.13, 0.05, 0.17], "S 5": [0.14, 0.04, 0.14], "S 10": [0.12, 0.04, 0.16], "S 11": [0.13, 0.06, 0.16], "S 12": [0.13, 0.08, 0.14], "S 13": [0.14, 0.06, 0.17], "S 14": [0.12, 0.07, 0.16], "S 15": [0.12, 0.08, 0.18], "Mo 16": [0.12, 0.01, 0.19], "Mo 17": [0.1, 0.02, 0.21], "Mo 18": [0.12, 0.05, 0.16], "Mo 19": [0.11, 0.07, 0.19], "Mo 21": [0.12, -0.24, 0.26], "Mo 22": [0.15, 0.09, 0.15], "Mo 23": [0.13, 0.05, 0.17], "S 24": [0.14, 0.06, 0.18], "S 25": [0.06, -0.04, 0.26], "S 26": [0.14, 0.06, 0.16], "S 27": [0.12, 0.05, 0.17], "S 28": [0.13, 0.07, 0.15], "S 29": [-4.7, 0.16, 8.1], "S 30": [0.09, -0.15, 0.25], "S 31": [0.13, 0.07, 0.17], "Mo 34": [0.14, 0.11, 0.14], "Mo 35": [0.17, 0.02, 0.14], "Mo 36": [0.12, 0.05, 0.17], "S 43": [0.16, 0.07, 0.19], "S 45": [0.14, 0.02, 0.21], "Cl 48": [-0.23, -0.39, 0.62], "Cl 49": [0.47, -0.14, 0.07], "Cl 50": [-4.76, -0.73, 7.06], "Cl 54": [0.41, -0.61, 0.42], "Cl 55": [0.11, 0.01, 0.21], "Cl 56": [0.15, 0.06, 0.18], "Cl 58": [0.16, 0.03, 0.15], "Cl 61": [0.34, -0.3, 0.23], "Cl 62": [-0.12, -0.1, 0.16]}}, "run_times": ["r²SCAN relaxation in VASP, 2 runs (64 atoms): 2,174 to 3,689 s each on 16 vCPUs (AMD EPYC).", "single point in VASP (r²SCAN), 7 runs (62 to 64 atoms): 584 to 2,538 s each on 16 vCPUs (AMD EPYC, Intel Xeon).", "single points of a free atom or molecule in VASP, in several spin states (r²SCAN), 4 runs (2 atoms): 36 to 83 s each on 16 vCPUs (AMD EPYC, Intel Xeon).", "a leg of a r²SCAN trajectory in VASP, 32 runs (64 atoms): 1,193 to 7,690 s each on 16 vCPUs (AMD EPYC, Intel Xeon).", "single points in VASP (r²SCAN, r²SCAN+rVV10, PBEsol, RPBE), 2 runs (62 to 64 atoms): 864 to 1,188 s each on 16 vCPUs (AMD EPYC).", "single points of a free atom or molecule in VASP, in several spin states (r²SCAN, r²SCAN+rVV10, PBEsol, RPBE) (2 atoms): 119 s on 16 vCPUs (AMD EPYC).", "r²SCAN single point in VASP, with Bader's charges by critic2 (64 atoms): 343 s on 16 vCPUs (AMD EPYC).", "single points in VASP (r²SCAN, HSE06), 2 runs (62 to 64 atoms): 1,760 to 2,575 s each on 16 vCPUs (AMD EPYC, Intel Xeon).", "single points of a free atom or molecule in VASP, in several spin states (r²SCAN, HSE06) (2 atoms): 73 s on 16 vCPUs (AMD EPYC)."]}